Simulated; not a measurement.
{"formula": "Ba3LaPt2O9", "space_group": "C2/c", "property": "surface energy and work function", "of": {"face": "(1 0 0)", "termination": "half a plane of O, with half a plane of O at 0.38 Å and O at 0.61 Å beneath it as cut"}, "method": {"name": "r²SCAN on a slab", "program": "dft", "known_error": "In our r²SCAN tests on four faces of Fe and Ni, work functions were 0.25 to 1.0 eV too low, and Fe's mean surface energy matched measurement; other magnets' are untested."}, "notes": ["The slab was started in the crystal's magnetic order, and no other was tried at the face.", "The surface stress is rough: in our test on one face of a metal, it went from 0.8 to 1.9 N/m with the mesh and the thickness.", "The cut isn't flat, but goes round some atoms.", "The slab is bare and stoichiometric. A learned potential (PET-OMat) chose its cut and starting positions, from which r²SCAN relaxed it. A reconstruction may have been missed, and no other thickness was tried.", "The values leave out spin–orbit coupling.", "The remaining notes are on the crystal's structure and ground state.", "Without a U, r²SCAN can turn an insulating oxide or halide with moments into a metal.", "r²SCAN can give a metal moments that are too large, or that the real one lacks, and can choose the wrong order."], "caution": "Some of these results are doubtful; see the notes after them.", "values": {"surface_energy_J_per_m2": 1.02, "work_function_eV": null, "tensile_surface_stress_averaged_over_directions_N_per_m": 0.2, "outer_atoms_move_out_from_slab_middle_A": {"O": -0.43}}, "structure": {"cell": {"a": 5.999, "b": 10.293, "c": 15.336, "beta": 93.41}, "sites": [["Ba", "4e", 0, 0.0101, 0.25], ["Ba", "8f", 0.0137, 0.3343, 0.5957], ["La", "4a", 0, 0, 0], ["Pt", "8f", 0.0266, 0.3357, 0.1618], ["O", "4e", 0, 0.4858, 0.25], ["O", "8f", 0.0496, 0.177, 0.0919], ["O", "8f", 0.1802, 0.4091, 0.4299], ["O", "8f", 0.2183, 0.2634, 0.2656], ["O", "8f", 0.2176, 0.0895, 0.8948]], "relaxed_in": "r²SCAN", "starting_structure": "a guess, made by putting other elements into another crystal's structure, and relaxing or resizing it with learned potentials", "slab": {"atoms": 120, "thickness_A": 12.0, "surface_cell": {"a": 10.29, "b": 15.34, "gamma": 90.0}}}, "ground_state": {"method": "r²SCAN", "program": "dft", "energy_above_hull_meV_per_atom": 1, "magnetic_order": "ferromagnetic", "kind_of_order_is_decided_in_this_method": false}, "notes_on_the_results": {"notes": ["The crystal has next to no gap, but the slab has one of 0.25 eV, and its Fermi level is taken at the middle of that. So its levels are unreliable, and aren't given as values.", "The cut breaks 20.3 Ba–O (2.71 to 3.22 Å) and 5.1 La–O (2.33 to 2.34 Å) bonds per nm², besides 2.5 Ba–O (3.39 Å) contacts, for the two new faces together.", "Another cut of this face gives 0.98 J/m².", "The remaining notes are on the crystal's structure and ground state.", "The magnetic order is undecided, since a rougher run with opposed spins, which are slight within the atomic spheres, ended near or below parallel spins and wasn't followed up.", "The ground state's Fermi level lies about 0.2 eV below a gap of about 2.5 eV, with 2 holes between them for every 30 atoms.", "Spin–orbit coupling takes the ground state's largest spin moment from 0.17 to 0.11 μB."]}, "run_times": {"this_property": ["The learned potential PET-OMat, first guess at the structure, which DFT may not use (30 atoms): 13 s on 4 vCPUs (AMD EPYC).", "The learned potential PET-OMat, screening and relaxations of candidate slabs, 6 runs: from 11 s (at most 96 atoms) to 11 min (at most 96 atoms, 12 faces) on 16 vCPUs, summing to 20 min.", "r²SCAN relaxation in a fixed cell, 6 runs (spin-polarised, cell with vacuum): from 6.1 min (60 atoms, 28 k-points, 7 steps) to 10 min (120 atoms, 12 k-points, 7 steps) on 16 vCPUs (Intel Xeon), summing to 48 min.", "r²SCAN single point, 10 runs (spin-polarised): from 3.7 min (60 atoms, 300 k-points) to 19 min (60 atoms, 40 k-points, cell with vacuum) on 16 vCPUs, summing to 90 min.", "r²SCAN single point with band energies (120 atoms, 24 k-points, bands at 12 k-points, spin-polarised, cell with vacuum): 15 min on 16 vCPUs (Intel Xeon).", "Together these used 46 vCPU-hours.", "These runs were for 6 cuts of its faces together."]}}